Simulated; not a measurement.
{"formula": "CoSn2V3(PO4)6", "space_group": "P1", "property": "orbital make-up of the electronic states", "method": {"name": "r²SCAN+U (U = 2.3 eV on Co and 1 eV on V), with Löwdin's projections of the states", "program": "our DFT code", "known_error": "In our tests on eleven compounds of Cr to Ni, VASP's U, which acts on other orbitals than our DFT code's, gave the d states 1 to 9 points more of the valence edge, in one made the lowest empty state another band's, and moved the d states' centre up by up to 0.4 eV and the anion's p down by up to 0.6 in the five where those were compared, while another choice of orbitals often changes a share by 10 to 60% of itself."}, "notes": ["Our DFT code projects the states on free atoms' orbitals, made orthogonal by Löwdin's method, and our own script averages over energy, so counts and shares are approximate.", "A shell's centre is the mean energy of the middle 80% of its filled states, over all its element's atoms, and its marks are the means around their 10% and 90% points. Its count includes its share of the bonds, so a formally empty shell has one too.", "What a shell has below the lowest energy that is counted, as in the 2s bands of N, O and F, is left out, so its count can be short.", "Energies are from the valence-band top, and states are counted down to −12 eV, or −17 for Sn 5s. A shell may have gaps between its marks, so its centre is a mean and needn't be a level. Weight in a distant band can pull a mark far out, and the centre too.", "The U lowers the filled states of the shell that it acts on and raises the empty ones, so these figures depend on its size.", "The shares of the highest filled and the lowest empty state are means over any states that are degenerate with them. Those within 0.3 eV can differ, since a flatter band nearby can outweigh that state.", "The rest of the states lies in shells that aren't named, such as most elements' outer s, or in no orbital, as between the atoms. Most metals' empty p shells aren't projected on, so their neighbours' counts and shares take in part of that weight.", "These states are calculated without spin–orbit coupling, which would split Sn 5p.", "The remaining notes are on the crystal's structure and ground state.", "In our tests on oxides, the gap in r²SCAN with a U missed measured ones by 0.5 eV on average, and was about as often too wide as too narrow.", "r²SCAN+U can choose the wrong magnetic order, or give one to a crystal that really has none.", "With a U, an order of the d orbitals can distort a crystal far more than it really does."], "caution": "The crystal's structure or ground state is in some doubt; see the notes after the results.", "values": {"filled_shells": {"Co 3d": {"electrons_per_atom": 7.2, "centre_eV": -2.42, "lower_mark_eV": -5.4, "upper_mark_eV": -0.3}, "Sn 5s": {"electrons_per_atom": 1.8, "centre_eV": -3.7, "lower_mark_eV": -8.6, "upper_mark_eV": -0.9}, "Sn 5p": {"electrons_per_atom": 0.9, "centre_eV": -3.87, "lower_mark_eV": -7.9, "upper_mark_eV": -1.0}, "V 3d": {"electrons_per_atom": 2.9, "centre_eV": -3.92, "lower_mark_eV": -8.0, "upper_mark_eV": -0.3}, "P 3p": {"electrons_per_atom": 1.0, "centre_eV": -6.27, "lower_mark_eV": -7.7, "upper_mark_eV": -3.3}, "O 2p": {"electrons_per_atom": 5.0, "centre_eV": -4.1, "lower_mark_eV": -7.7, "upper_mark_eV": -1.6}}, "shares_within_0.3_eV_of_the_valence_band_top_percent": {"V 3d": 50, "O 2p": 36, "Co 3d": 9, "Sn 5s": 2, "P 3p": 1, "the rest": 3}, "shares_within_0.3_eV_of_the_conduction_band_bottom_percent": {"V 3d": 75, "O 2p": 20, "P 3p": 1, "Sn 5p": 1, "the rest": 3}, "shares_of_the_highest_filled_state_percent": {"V 3d": 53, "O 2p": 38, "Co 3d": 3, "Sn 5s": 2, "P 3p": 1, "the rest": 3}, "shares_of_the_lowest_empty_state_percent": {"V 3d": 77, "O 2p": 18, "P 3p": 1, "Sn 5p": 1, "the rest": 3}, "other_spins_edge_below_the_valence_band_top_eV": 0.29, "other_spins_edge_above_the_conduction_band_bottom_eV": 0.83, "top_and_bottom_have_opposite_spins": false}, "structure": {"cell": {"a": 8.246, "b": 8.283, "c": 9.04, "alpha": 117, "beta": 90.33, "gamma": 119.73}, "sites": [["Co", "1a", 0, 0, 0], ["Sn", "1a", 0.1412, 0.2705, 0.3983], ["Sn", "1a", 0.6866, 0.3466, 0.017], ["V", "1a", 0.3063, 0.6125, 0.9123], ["V", "1a", 0.5209, 0.0242, 0.5324], ["V", "1a", 0.8117, 0.6165, 0.4338], ["P", "1a", 0.1277, 0.8078, 0.2226], ["P", "1a", 0.2069, 0.8262, 0.726], ["P", "1a", 0.4183, 0.5381, 0.2197], ["P", "1a", 0.6219, 0.5221, 0.7227], ["P", "1a", 0.6921, 0.1009, 0.2219], ["P", "1a", 0.9153, 0.1065, 0.7224], ["O", "1a", 0.0308, 0.6697, 0.5561], ["O", "1a", 0.1178, 0.3034, 0.7623], ["O", "1a", 0.1355, 0.6399, 0.0611], ["O", "1a", 0.143, 0.99, 0.2029], ["O", "1a", 0.1982, 0.0056, 0.8692], ["O", "1a", 0.201, 0.6701, 0.7813], ["O", "1a", 0.2162, 0.3502, 0.1983], ["O", "1a", 0.2809, 0.9123, 0.3889], ["O", "1a", 0.3944, 0.9156, 0.6771], ["O", "1a", 0.4154, 0.5597, 0.0601], ["O", "1a", 0.4784, 0.5875, 0.7698], ["O", "1a", 0.484, 0.7452, 0.3899], ["O", "1a", 0.5125, 0.9284, 0.0641], ["O", "1a", 0.5303, 0.287, 0.6761], ["O", "1a", 0.5704, 0.4825, 0.2332], ["O", "1a", 0.6482, 0.5219, 0.5463], ["O", "1a", 0.6549, 0.1302, 0.3926], ["O", "1a", 0.7606, 0.141, 0.6686], ["O", "1a", 0.7671, 0.3252, 0.2395], ["O", "1a", 0.8167, 0.6718, 0.8597], ["O", "1a", 0.8586, 0.0628, 0.2005], ["O", "1a", 0.8773, 0.0756, 0.8732], ["O", "1a", 0.8893, 0.9073, 0.5578], ["O", "1a", 0.9253, 0.6794, 0.2472]], "relaxed_in": "r²SCAN+U (U = 2.3 eV on Co and 1 eV on V)", "starting_structure": "a calculated one from the Alexandria database"}, "ground_state": {"method": "r²SCAN+U", "program": "our DFT code", "energy_above_hull_meV_per_atom": 76, "magnetic_order": "ferromagnetic", "kind_of_order_is_decided_in_this_method": false}, "notes_on_the_results": {"notes": ["The remaining notes are on the crystal's structure and ground state.", "The crystal's relaxation began in space group R3 with 36 atoms in the primitive cell, and didn't keep that symmetry.", "The magnetic order is undecided, since the lowest states are too close to rank with confidence.", "The electrons with a U may settle in several states, and this is the lowest that a search found in this cell."]}, "run_times": {"this_property": ["Our DFT code, r²SCAN+U single point with density of states (36 atoms, 100 k-points, 576-point k-mesh for the density of states, spin-polarised): 14 min on 16 vCPUs (AMD EPYC)."]}}